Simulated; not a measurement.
{"fragment": "SiH3CH3", "formula": "SiCH6", "covered_by": "Ir*, 30 in the cell, or 19.1 a nm²", "face": "IrSi(011)", "about": "Part of a network of reactions for the thermal atomic layer deposition of IrSi on itself. The slab was cut from the crystal at rev-vdW-DF2's lattice (a = 5.556, b = 3.295, c = 6.265 Å), and is 7.4 Å thick, with its lowest 50% of atoms held and Si outermost. In rev-vdW-DF2 it had the lowest surface energy, by only 1 to 3%, of 38 endings of 9 low-index faces that aren't polar, each in its smallest cell, at chemical potentials midway between those of the film's equilibria with its two neighbouring solids. In rev-vdW-DF2's tests of this slab with Cl, CO and an adatom, a finer k-mesh than the energies' moved an energy of adsorption by up to 0.03 eV (1.6%), and more held layers by 0.07 eV (4.1%), where the percentages are of those energies' mean size.", "method": "Plane-wave PAW DFT in our DFT code. rev-vdW-DF2 made the structures and vibrations, from starts that learned potentials proposed, and r²SCAN+rVV10, optB88-vdW and RPBE are single points on those structures. optB88-vdW is close kin to rev-vdW-DF2, so their agreement shows little. RPBE has no dispersion, so it binds large fragments too weakly, to the slab and to each other. A star marks what is adsorbed. Energies are electronic, with no zero-point energy unless they say so. PET-MAD ran with D3 dispersion. The slab is Ir48Si48, with its lowest 48 atoms held, in a cell of 1.57 nm² by 27.5 Å, with a dipole correction. Its k-mesh is 2×2 shifted for structures and 2×2 shifted for energies, which are extrapolated from a Gaussian smearing of 0.2 eV. Each energy had a search for lower electronic states. rev-vdW-DF2's also tested for a magnet, and the other methods have spin only where it found one. In a bond or a structure the slab's atoms are marked (s) and the layer's (l), and z is from the slab's highest atom under the layer alone. Atoms count as bonded within 1.22 times the sum of their covalent radii plus 0.1 Å, and hollows of different stacking aren't told apart. The layer serves as the surface. Its atoms stay near their places in the lowest arrangement found in which all touch the slab, and none of the slab's moves by over about 1.8 Å. Each energy is taken against that layer alone. Whatever the equation names is added to the whole layer. Whether such a layer would form, or last at a process's temperature, isn't tested here.", "the_layer_alone_in_rev-vdW-DF2": {"copies_by_their_bonds": {"Ir to 1 Si": 10, "Ir to 1 Ir and 2 Si": 6, "no bond to the slab": 4, "Ir to 1 Ir": 2, "Ir to 1 Ir and 1 Si": 2, "Ir to 2 Ir and 1 Si": 2, "Ir to 4 Ir and 2 Si": 2, "Ir to 4 Ir and 3 Si": 2}, "contacts_of_bonding_length_between_copies": {"Ir–Ir": 92}}, "known_errors": ["Against 9 binding energies of H, O and small molecules on Ru, Rh and Ir, derived from measurements, the mean absolute error was 0.33 eV (29% of the mean size) in rev-vdW-DF2, 0.49 (43%) in r²SCAN+rVV10, 0.33 (29%) in optB88-vdW and 0.29 (25%) in RPBE. In rev-vdW-DF2, all of them were too strong. RPBE's error is mostly that of NH₃ and two alkanes, which it binds too weakly or not at all. In rev-vdW-DF2, 7 differences between them of over 0.2 eV (0.61 on average) were 25% off, and 100% had the right sign. So rev-vdW-DF2 missed our pass mark (0.2 eV and 25%, with differences under 50% off and 85% right in sign). Trends between faces are barely tested. No measured case had a halogen, a precursor or a large ligand, or was on Mo or a compound.", "That check is of clean faces. Among spectators only two values were checked, water's binding among O on Ru and CO's barrier to burning among O on Rh (with 0.44 of a layer, against the measured 0.5), and the mean absolute error was 0.18 eV (20% of the mean size) in rev-vdW-DF2, 0.33 (37%) in r²SCAN+rVV10, 0.18 (21%) in optB88-vdW and 0.27 (30%) in RPBE. These are too few for a pass.", "A lower arrangement may exist. A fragment that is no step's reactant has seldom had such a start.", "Of 161 random states and tops on covered faces, a search twice as long from another seed found one lower by over 0.1 eV for 29 (18%), by 1.12 eV at most, and only a higher one for 25. It found one for 1 of the 2 that had none.", "In 14 random cases with no spin in the narrower cells, VASP's r²SCAN+rVV10 gave the saddles' heights over their two ends within 0.008 eV of this program's on average (1.0% of their mean size), and 0.04 eV at worst."], "search": "The learned potential PET-MAD relaxed 40 starts. The starts brought the free molecule down onto the layer, so a lower form may lie behind a barrier. Another learned potential relaxed the lowest again, with more starts. DFT relaxed 4 of the proposed structures.", "outcome": "No minimum was found in which it and the layer both stay whole. In rev-vdW-DF2 the lowest of the starts that broke gave SiCH3* + 3 H*.", "run_times": ["a search for a fragment's layers with the learned potential PET-MAD (132 atoms): 4,849 s on 16 vCPUs (AMD EPYC).", "anneals by molecular dynamics, and relaxations with a learned potential, and not DFT (126 atoms): 136 s on one shared H100.", "relaxations with a learned potential, and not DFT, 2 runs (126 to 134 atoms): 2 to 15 s each on one shared H100.", "rev-vdW-DF2 relaxation of a slab in our DFT code, 8 runs (126 to 134 atoms): 438 to 3,709 s each on 16 vCPUs (AMD EPYC, Intel Xeon).", "rev-vdW-DF2 single point on a slab in our DFT code, with a search for lower electronic states, 3 runs (126 atoms): 56 to 1,202 s each on 16 vCPUs (AMD EPYC, Intel Xeon).", "a search for a fragment's poses with the learned potential PET-MAD (134 atoms): 589 s on 16 vCPUs (Intel Xeon).", "r²SCAN+rVV10 single point on a slab in our DFT code, with a search for lower electronic states (126 atoms): 240 s on 16 vCPUs (AMD EPYC).", "optB88-vdW single point on a slab in our DFT code, with a search for lower electronic states (126 atoms): 52 s on 16 vCPUs (AMD EPYC).", "RPBE single point on a slab in our DFT code, with a search for lower electronic states (126 atoms): 150 s on 16 vCPUs (Intel Xeon)."]}